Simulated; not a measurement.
{"formula": "Ti2VO6", "space_group": "P4_2/mnm", "property": "magnetic ordering temperature, exchange couplings and magnons", "method": {"name": "r²SCAN+U (U = 1.4 eV on Ti and 1 eV on V) fit to collinear orders' energies, with a classical Monte Carlo", "program": "The DFT code and UppASD 6.0.2", "known_error": "On oxides and fluorides with a U it was mostly too low, and came within a quarter of the measured ordering temperature for 7 of 9 in our first test but only 1 of 11 in a second, where it gave 0.1 to 2 times the measured one, and it was far too high for a ferromagnetic iodide."}, "notes": ["These values belong to the calculated collinear order, which may well not be the real one, and another order would have others.", "The couplings are from the energies of collinear orders, with the relaxed crystal held. 13 runs were made, in cells of up to 36 atoms. The k-meshes have 24 to 75 points.", "The model leaves out anisotropy, which can hold a collinear order against a small gain.", "The Curie–Weiss temperature is much rougher than an ordering temperature, and can have the wrong sign where couplings compete.", "A coupling's neighbours are the number of such pairs that an atom of its first site has, on average.", "With the same couplings, quantum spins S would have mean-field and Curie–Weiss temperatures (S + 1)/S times as large as these classical ones.", "With a U the couplings and magnons may still be too strong. Classical spins order too low, which can hide that in the temperature.", "The remaining notes are on the crystal's structure and ground state.", "r²SCAN+U can choose the wrong magnetic order, or give one to a crystal that really has none.", "A U can give moments to a compound with one d electron that really has none, as it does the metal SrVO₃, and VO₂, whose ions really pair."], "caution": "Some of these results are doubtful; see the notes after them.", "structure": {"cell": {"a": 4.549, "c": 8.903}, "sites": [["Ti", "4e", 0, 0, 0.3308], ["V", "2a", 0, 0, 0], ["O", "4f", 0.2969, 0.2969, 0], ["O", "8j", 0.3043, 0.3043, 0.3332]], "relaxed_in": "r²SCAN+U (U = 1.4 eV on Ti and 1 eV on V)", "starting_structure": "a calculated one from the Alexandria database"}, "values": {"neel_temperature_K": null, "mean_field_temperature_K": null, "curie_weiss_temperature_K": -7.0, "model_keeps_the_order": false, "magnon_bandwidth_meV": null, "mean_spins_with_what_they_induce_μB": {"V": 1.0}, "chief_couplings": [{"pair": "V–V", "distance_Å": 4.55, "neighbours": 4, "spins": "half opposed", "J_meV": 0.14}, {"pair": "V–V", "distance_Å": 5.49, "neighbours": 8, "spins": "half opposed", "J_meV": 0.03}, {"pair": "V–V", "distance_Å": 6.43, "neighbours": 2, "spins": "opposed", "J_meV": -1.29}, {"pair": "V–V", "distance_Å": 8.9, "neighbours": 2, "spins": "parallel", "J_meV": -0.03}]}, "ground_state": {"method": "r²SCAN+U", "program": "dft", "energy_above_hull_meV_per_atom": 19, "magnetic_order": "antiferromagnetic"}, "notes_on_the_results": {"notes": ["They are fitted to E = −Σ J e·e over pairs of unit vectors, so a positive J favours parallel spins. There are 4 couplings, out to 8.9 Å, which take in those of longer bonds. The fit has no separate term for 2 bonds within that reach. The fit misses the energies by 0.00 meV per spin, where those energies span 2.9 meV per spin. One of the orders lies 0.06 meV per spin below the calculated order.", "All of one atom's couplings add up to: V +2.52 meV. In such a sum each counts as positive where it favours this order. In the model, parallel spins lie 2.2 meV per spin above this order, with the structure held.", "Cooled in UppASD, the model ends in a spiral or canted state, 0.07 meV per spin below this order. That gain is 5.5% of the cooled state's energy. In that state the V–V pairs at 4.55 Å that are opposed in this order have a mean cosine of −0.17, and the V–V pairs at 4.55 Å that are parallel in this order have a mean cosine of +0.31.", "In a classical Monte Carlo (UppASD) the cooled state orders at 2.3 K, against 10 K in mean field. Since that state isn't the collinear order that was calculated, neither of its temperatures is given as a value. Many other orders have almost the same energy, and the order in which the simulated sample began may only be frozen in, so the Monte Carlo's figure is an upper bound."]}, "run_times": {"this_property": ["r²SCAN+U single point, 10 runs (spin-polarised): from 12 s (18 atoms, 75 k-points) to 70 s (36 atoms, 24 k-points) on 4 vCPUs (AMD EPYC), summing to 6.8 min.", "r²SCAN+U single point, 3 runs (36 atoms, spin-polarised): from 15 s (36 k-points) to 31 s (24 k-points) on 16 vCPUs (AMD EPYC), summing to 63 s.", "UppASD, classical Heisenberg Monte Carlo temperature scan with the model's ground state (4 spins and 32 couplings per cell, supercells of some thousands of spins): 49 s on 16 vCPUs (AMD EPYC).", "Together these used 57 vCPU-minutes."]}}